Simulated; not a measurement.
{"formula": "LaYScTe3", "space_group": "P2_1/m", "property": "relaxed structure and formation energy", "method": {"name": "r²SCAN+rVV10", "program": "dft", "known_error": "On compounds with a large volume per atom in our tests, it missed measured formation enthalpies by 0.06 eV per atom and volumes by 1.7% on average. Its competing phases and elements may have used any of our builds. Put on one zero, their energies agreed within 0.13 meV per atom in nine of ten, but about one magnetic run in fifty ended in another state."}, "notes": ["A learned potential took the relaxation's first steps, and DFT finished it. No distortion of lower symmetry was looked for, except any that an order of spins or orbitals brings, so the crystal may be unstable against one.", "The values with spin–orbit coupling rest on a further run, with no atom moved and the spins started along c. All the others leave it out.", "The hull is built from a list of measured and predicted phases of these elements, in the same method. Most of those were relaxed by a learned potential and then loosely by DFT, which in a few left the potential's cell as it was.", "In our tests the cohesive energies of 22 transition metals missed by 0.4 eV per atom on average, and a compound carries its elements' errors in proportion.", "The states at the Fermi level are averaged over about 0.1 eV.", "A label such as Te1 counts that element's sites, in the structure's order.", "Our list of phases has no other structure of this formula, so none was compared.", "r²SCAN+rVV10 can give a metal moments that are too large, or that the real one lacks, and can choose the wrong order."], "values": {"formation_energy_eV_per_atom": -1.497, "energy_above_hull_meV_per_atom": 97, "cohesive_energy_eV_per_atom": 4.88, "band_gap_eV": 0.0, "states_at_fermi_level_per_eV_per_atom": 0.44, "unenhanced_sommerfeld_coefficient_mJ_per_K2_per_mol_of_atoms": 1.04, "density_g_per_cm3": 5.94, "volume_Å3_per_atom": 30.52, "magnetic_order": "ferromagnetic", "kind_of_order_is_decided_in_this_method": true, "net_moment_μB_per_formula_unit": 1.37, "formation_energy_with_spin_orbit_eV_per_atom": -1.49, "band_gap_with_spin_orbit_eV": 0.0, "states_at_fermi_level_with_spin_orbit_per_eV_per_atom": 0.42, "dimensions_of_bonding": 3, "is_polar": false, "nearest_neighbours_Å": {"Sc–Te": 2.89, "Y–Te": 3.07, "La–Te": 3.26}, "neighbours": {"La": "7 Te at 3.26 to 3.40 Å and 1 Sc at 3.86 Å", "Y": "6 Te at 3.07 to 3.21 Å and 2 Sc at 3.46 Å [YTe₆ octahedron, angles 82 to 104°]", "Sc": "4 Te (1 at 2.89, 2 at 2.94 and 1 at 3.01 Å), 2 Sc at 3.00 Å, 2 Y at 3.46 Å and 1 La at 3.86 Å [ScTe₄ tetrahedron, angles 91 to 119°]", "Te1": "1 Sc at 2.89 Å, 2 Y at 3.10 Å and 3 La (2 at 3.26 and 1 at 3.40 Å)", "Te2": "3 Y (2 at 3.07 and 1 at 3.13 Å) and 2 La at 3.27 Å", "Te3": "3 Sc (2 at 2.94 and 1 at 3.01 Å), 1 Y at 3.21 Å and 2 La at 3.34 Å"}, "lowest_mixture_of_other_formulas": [{"formula": "LaTe", "space_group": "Fm-3m", "share_of_atoms": 0.333, "formation_energy_eV_per_atom": -1.842, "structure_is_from": "the Materials Project"}, {"formula": "ScTe", "space_group": "P6_3/mmc", "share_of_atoms": 0.333, "formation_energy_eV_per_atom": -1.363, "structure_is_from": "the Materials Project"}, {"formula": "YTe", "space_group": "P6_3/mmc", "share_of_atoms": 0.333, "formation_energy_eV_per_atom": -1.578, "structure_is_by_analogy": true}], "energy_above_that_mixture_meV_per_atom": 97}, "structure": {"cell": {"a": 8.792, "b": 4.355, "c": 9.965, "beta": 106.26}, "sites": [["La", "2e", 0.1893, 0.25, 0.2377], ["Y", "2e", 0.6774, 0.25, 0.1656], ["Sc", "2e", 0.0912, 0.25, 0.5919], ["Te", "2e", 0.0927, 0.25, 0.8822], ["Te", "2e", 0.57, 0.25, 0.8389], ["Te", "2e", 0.7351, 0.25, 0.4982]], "relaxed_in": "r²SCAN+rVV10", "before_relaxation": {"source": "a calculated one from the Alexandria database", "space_group": "P2_1/m", "cell": {"a": 8.931, "b": 4.354, "c": 9.944, "beta": 105.62}, "sites": [["La", "2e", 0.1831, 0.25, 0.2332], ["Y", "2e", 0.6694, 0.25, 0.1582], ["Sc", "2e", 0.0917, 0.25, 0.5948], ["Te", "2e", 0.0973, 0.25, 0.8847], ["Te", "2e", 0.5703, 0.25, 0.8312], ["Te", "2e", 0.744, 0.25, 0.4992]]}}, "notes_on_the_results": {"notes": ["Through its 7 Te, La shares faces with 2 La, edges with 2 La, 4 Y and 3 Sc, and corners with 6 Y and 3 Sc. Through its 6 Te, Y shares edges with 4 La, 4 Y and 2 Sc, and corners with 6 La and 1 Sc. Through its 4 Te, Sc shares edges with 3 La, 2 Y and 2 Sc, and corners with 3 La, 1 Y and 2 Sc (Sc–Te–Sc 96°).", "The formation energy is relative to double hcp La, hcp Y (ferromagnetic in r²SCAN+rVV10, unlike the real metal; the moments lower that metal by about 40 meV per Y atom), hcp Sc (ferromagnetic in r²SCAN+rVV10, unlike the real metal; the moments lower that metal by about 40 meV per Sc atom) and trigonal Te.", "The YTe in the mixture lies 35 meV per atom below a measured form, which is in space group Fm-3m (COD 9008769)."]}, "run_times": {"relaxation_and_ground_state": ["The learned potential PET-MAD, first guess at the structure, which DFT may not use (12 atoms): 12 s on 4 vCPUs (AMD EPYC).", "r²SCAN+rVV10 single point (12 atoms, 24 k-points, spin-polarised): 38 s on 4 vCPUs (Intel Xeon).", "r²SCAN+rVV10 single point, 14 runs: from 10 s (12 atoms, 96 k-points, light settings) to 61 s (24 atoms, 48 k-points, spin-polarised, light settings) on 16 vCPUs, summing to 5.6 min.", "r²SCAN+rVV10 relaxation (12 atoms, 100 k-points, spin-polarised, 7 steps): 32 s on 16 vCPUs (AMD EPYC).", "r²SCAN+rVV10 single point (12 atoms, 96 k-points, spin-polarised, light settings): 77 s on 16 vCPUs (Intel Xeon).", "r²SCAN+rVV10 single point with band energies (12 atoms, 280 k-points, bands at 195 k-points, spin-polarised): 50 s on 16 vCPUs (AMD EPYC).", "r²SCAN+rVV10 single point with density of states (12 atoms, 48 k-points, 384-point k-mesh for the density of states, spin-polarised): 22 s on 16 vCPUs (AMD EPYC).", "r²SCAN+rVV10+SOC single point with density of states (12 atoms, 48 k-points, 384-point k-mesh for the density of states): 96 s on 16 vCPUs (AMD EPYC).", "Together these used 2.8 vCPU-hours."]}}